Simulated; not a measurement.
{"formula": "ZrTi2NiPd3As4", "space_group": "Pm", "property": "plasma frequency and Fermi velocity", "method": {"name": "r²SCAN", "program": "The DFT code and BoltzTraP2 26.3.1", "known_error": "In our tests on 28 metals, its plasma frequencies missed the measured ones by 13% in the median and were mostly too high, most of all in the magnets Fe and FeSn, at 1.7 and 2.6 times the measured."}, "notes": ["BoltzTraP2 interpolated the bands from 819 irreducible k-points. The sums over the Fermi surface are at 300 K, without spin–orbit coupling. The plasma frequency is Drude's, unscreened. All electrons are taken to have one mean free path λ, which isn't calculated. Correlations that make electrons heavier are left out."], "caution": "Some of these results are doubtful; see the notes after them.", "values": {"plasma_frequency_eV": 1.12, "rms_fermi_velocity_1e5_m_per_s": 2.3, "resistivity_times_mean_free_path_1e-16_ohm_m2": 96.3, "lowest_plasma_frequency_eV": 0.89, "highest_plasma_frequency_eV": 1.36, "resistivity_times_mean_free_path_along_best_axis_1e-16_ohm_m2": 69.7, "resistivity_times_mean_free_path_along_worst_axis_1e-16_ohm_m2": 157}, "structure": {"cell": {"a": 6.495, "b": 3.809, "c": 7.482, "beta": 89.9}, "sites": [["Zr", "1a", 0, 0, 0], ["Ti", "1a", 0.4955, 0, 0.1336], ["Ti", "1b", 0.5714, 0.5, 0.5068], ["Ni", "1b", 0.6703, 0.5, 0.8768], ["Pd", "1a", 0.4124, 0, 0.7593], ["Pd", "1a", 0.8841, 0, 0.3837], ["Pd", "1b", 0.1835, 0.5, 0.2658], ["As", "1a", 0.3011, 0, 0.4457], ["As", "1a", 0.7964, 0, 0.7009], ["As", "1b", 0.2924, 0.5, 0.9436], ["As", "1b", 0.7661, 0.5, 0.185]], "relaxed_in": "r²SCAN", "starting_structure": "a calculated one from the Open Quantum Materials Database"}, "ground_state": {"method": "r²SCAN", "program": "dft", "energy_above_hull_meV_per_atom": 32, "magnetic_order": "none"}, "notes_on_the_results": {"notes": ["The plasma frequency is 1.36 eV at 24° from [101], 1.07 along b and 0.89 at 15° from [10−1], with a root mean square of 1.12. On their own k-mesh, these sums have 0.15 states per eV and atom at the Fermi level.", "The resistivity times λ is 69.7 × 10⁻¹⁶ Ω m² at 23° from [101], 95.9 along b and 157 at 15° from [10−1], with a harmonic mean of 96.3.", "In this method it has few carriers, whose number rests on a slight overlap of the bands, so these figures are only rough."]}, "run_times": {"this_property": ["r²SCAN single point with band energies, 5 runs (11 atoms, 240 k-points): from 18 s (bands at 310 k-points) to 71 s (bands at 819 k-points) on 16 vCPUs, summing to 3.5 min.", "BoltzTraP2, band interpolation and Boltzmann transport, 3 runs (11 atoms, 5 bands): from 3 s (110 irreducible k-points) to 5 s (819 irreducible k-points) on 4 vCPUs (AMD EPYC), summing to 11 s.", "Together these used 58 vCPU-minutes."]}}